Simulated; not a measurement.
{"formula": "Ba2Sr2BiSbO", "space_group": "I4mm", "property": "lattice thermal conductivity", "of": {"temperature_K": 600}, "method": {"name": "the phonons' Boltzmann equation with three-phonon, four-phonon and isotope scattering, and wave-like tunnelling between branches, on forces from r²SCAN+rVV10", "program": "The DFT code, phono3py 4.13 and FourPhonon 1.3, with our own scripts for the force constants", "known_error": "In our tests near 300 K, some in PBEsol, crystals that were too anharmonic for this method or had imaginary modes came out at 0.3 to 4 times the measured value."}, "notes": ["Bi and Sb are ordered here on sites with like surroundings, over which a real sample may mix them at random. The conductivity is the ordered model's. Scattering by disorder is left out, so the disordered alloy's may be several times lower, above all where it mixes unlike masses.", "An element's sites are numbered in the order in which the structure lists them.", "Wavevectors q are in the reciprocal axes of the conventional cell.", "The vibrations are calculated without spin–orbit coupling, which can shift them with such heavy atoms.", "The remaining notes are on the crystal's structure and ground state.", "The ground state's two gaps alone don't show whether spin–orbit coupling has inverted the bands.", "Without spin–orbit coupling, the gap in r²SCAN+rVV10 of a compound of Pb, Bi or Po can be far wider than the real one, as it is in PbTe and Bi₂Te₃.", "With spin–orbit coupling a gap in r²SCAN+rVV10 is usually too narrow, unless the bands are inverted, so it needn't be nearer the real one than the gap without."], "caution": "Some of these results are doubtful; see the notes after them.", "values": {"conductivity_W_per_m_K": null}, "structure": {"cell": {"a": 5.078, "c": 18.033}, "sites": [["Ba", "2a", 0, 0, 0], ["Ba", "2a", 0, 0, 0.3345], ["Sr", "4b", 0, 0.5, 0.1631], ["Bi", "2a", 0, 0, 0.798], ["Sb", "2a", 0, 0, 0.5322], ["O", "2a", 0, 0, 0.1591]], "relaxed_in": "r²SCAN+rVV10", "starting_structure": "a calculated one from the Open Quantum Materials Database"}, "ground_state": {"method": "r²SCAN+rVV10", "program": "dft", "energy_above_hull_meV_per_atom": 0, "magnetic_order": "none"}, "notes_on_the_results": {"notes": ["The conductivity isn't settled, since at 600 K the calculated widths of its phonons are on average 14.4% of their frequencies, and we trust this perturbation theory only up to 8%. Without four-phonon scattering, whose calculated rates are unsure once they are so high, the mean width would be 5.9%. The fitted force constants give no imaginary phonon.", "The solution itself came to 0.75 W/(m K), as a mean over directions. That and the figures below may be far off, and count as no values. In our tests, crystals that were too anharmonic mostly came out at 0.4 to 0.9 times their measured conductivities, but CuI at 4 times. The force constants were fitted to the forces in 148 randomly displaced supercells, with Born charges found by perturbation theory with r²SCAN.", "By direction, the solution came to 0.89 W/(m K) in the plane of a and b, and 0.46 along c.", "The heat capacity is 1.24 MJ/(m³ K). In displacements as large as classical thermal motion's, the cubic forces are 24% of the harmonic ones. The strongest bonds set that figure, which says little of a loosely held atom. Over all the modes, most of which carry little heat, the phonons' widths are on average 14.4% of their frequencies, and would be 5.9% without four-phonon scattering. Four-phonon collisions make 28% of the scattering of those that carry the heat.", "Half of the heat is carried by phonons below 32 cm⁻¹, and nine tenths below 145, in a spectrum that reaches 353. Half is carried by free paths of over 12 nm, in modes that hold 0.95% of the heat capacity. Half is carried by phonons that are faster than 1.9 km/s, and half by those that live longer than 5.3 ps. These medians follow whichever modes still carry the heat, so more scattering can raise them.", "By frequency, in steps of 50 cm⁻¹ from zero, the shares of the heat are 61, 17, 13, 3, 1 and 3%, with 3% above 300. By branch, counted from the lowest at each wavevector, the first 6 carry 24, 27, 14, 3, 3 and 1%, and the other 15 together 27%.", "These are the 8 modes with the largest shares of the heat on this mesh of 1,350 wavevectors, each with its number of equivalent wavevectors, its frequency, speed and lifetime, and their joint share: branch 1 at q = (1/15, 0, 0), ×4, 8 cm⁻¹, 1.9 km/s, 120 ps, 6.0%; branch 3 at q = (1/15, 0, 1/3), ×8, 25 cm⁻¹, 3.2 km/s, 11 ps, 3.3%; branch 2 at q = (1/15, 0, 1/3), ×8, 16 cm⁻¹, 2.2 km/s, 21 ps, 3.2%; branch 2 at q = (0, 0, 1/3), ×2, 11 cm⁻¹, 1.7 km/s, 87 ps, 2.7%; branch 1 at q = (0, 0, 1/3), ×2, 11 cm⁻¹, 1.7 km/s, 87 ps, 2.7%; branch 2 at q = (1/15, 0, 0), ×4, 12 cm⁻¹, 2.6 km/s, 28 ps, 2.5%; branch 1 at q = (1/15, 1/15, 0), ×4, 12 cm⁻¹, 1.9 km/s, 49 ps, 2.3%; branch 3 at q = (1/15, 0, 0), ×4, 16 cm⁻¹, 3.7 km/s, 11 ps, 2.0%. The modes nearest Γ also stand for the longer waves that the mesh misses, so their shares, and those of the lowest frequencies, depend on the mesh. The four-phonon rates are sampled at random, so the lifetime and share of a mode that is scattered mostly that way can be far off.", "It would be 56% higher without four-phonon scattering, the same with one isotope of each element, and 1% lower by relaxation times, which treat every collision as resisting the flow. The rise without four-phonon scattering is more than those collisions' share suggests, partly since it rests on modes with little other scattering, which are sampled coarsely. Tunnelling between modes gives 19% of it, or 0.14 W/(m K), which is left out of the shares of the heat above. Our own correction for the longest sound waves, which phono3py's mesh samples poorly, gives 10% of the conductivity. In grains of 100 nm, whose walls scatter every phonon, it is 0.63 W/(m K), or 84% as much. That includes 0.14 W/(m K) of tunnelling, which was calculated again with the walls' scattering added to the modes' widths. Of the heat in those grains, tunnelling aside, half is carried below 42 cm⁻¹ and nine tenths below 164, and the lowest three branches carry 58%. With tunnelling, the conductivity within such a grain is 0.77 W/(m K) along a, 0.77 along b and 0.34 along c. Tunnelling isn't calculated again for the mean values without four-phonon scattering and with one isotope of each element, but is held at 0.14 W/(m K).", "By the fitted force constants, the lowest optical mode at Γ is 54 cm⁻¹, moving the atoms mostly perpendicular to c, with 44% of its kinetic energy on Ba (30% on Ba1 and 14% on Ba2), 36% on Bi and 19% on Sb; and the lowest mode of the waves that double the cell, at the zone-boundary point q = (0, 0, 1), is 25 cm⁻¹, moving the atoms mostly perpendicular to c, with 33% of its kinetic energy on Bi, 25% on Sr, 25% on Ba (13% on Ba2 and 12% on Ba1) and 15% on Sb. Under 40 cm⁻¹ the fit can be off by tens of cm⁻¹, and can hide a weak instability. A mode can be low because its atoms are heavy, so these shares needn't show which atom is held most loosely.", "At 600 K its phonons are strongly damped. Heat then also shifts their frequencies, which is left out, and can change the value by a third or more.", "A separate calculation of its harmonic spectrum, by frozen waves, found no imaginary mode at its own wavevectors."]}, "run_times": {"this_property": ["Drawing of randomly displaced supercells: 1 s on 4 vCPUs (AMD EPYC).", "r²SCAN+rVV10 single point, 120 runs: from 8 s (28 atoms, 2×2×2 k-mesh) to 21 s (35 atoms, 8 k-points) on 16 vCPUs (AMD EPYC), summing to 26 min.", "r²SCAN+rVV10 single point, 32 runs (21 atoms, 12 k-points): 19 to 27 s each on 4 vCPUs (AMD EPYC), summing to 13 min.", "r²SCAN DFPT permittivity and Born charges with their ground state (7 atoms, 243 k-points, further k-points of its own for the field's response): 2.0 min on 16 vCPUs (AMD EPYC).", "phono3py and FourPhonon, phonon Boltzmann transport with three-phonon scattering and randomly sampled four-phonon processes, after a fit of force constants to given forces (7 atoms, 1,350 three-phonon q-points): 3.2 min on 16 vCPUs (AMD EPYC).", "Together these used 9.2 vCPU-hours."]}}